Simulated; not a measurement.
{"formula": "IrSiS", "space_group": "P2_1/c", "property": "point defect", "of": {"defect": "F on S's site"}, "method": {"name": "HSE06 supercell at one k-point, with the atoms held where r²SCAN left them after a search in PBEsol, and corrected for its size", "program": "VASP 6.6.1, with our DFT code for the band gap and the permittivities, and pydefect 0.10.1 for the correction"}, "notes": ["Charges from +1 to −3 were calculated, in a supercell of 72 atoms whose images lie 11.2 Å apart. There, at one mean-value k-point, away from Γ, VASP relaxed 18 defect structures with PBEsol, and then, with r²SCAN, the best at each charge that the defect held. A relaxation stops, often at its first step in the second functional, once it is predicted to gain under 4 meV more in the first or 8 meV in the second, and that gain is counted. One that runs out of steps may have up to 50 meV left. The size correction (after Kumagai and Oba) uses a static permittivity of 15.9 to 17.2 by axis.", "Each charge's spin was chosen at a k-point that splits degenerate levels, and in PBEsol unless another came close there, so a higher one may be the true one. Only the nearest neighbours are listed, so longer bonds may be left out.", "The remaining notes are on the crystal's structure and ground state.", "The gap in r²SCAN is typically 20 to 30% too narrow, by our tests."], "caution": "Some of these results are doubtful; see the notes after them.", "structure": {"cell": {"a": 5.861, "b": 5.896, "c": 5.954, "beta": 111.6}, "sites": [["Ir", "4e", 0.2283, 0.005, 0.2079], ["Si", "4e", 0.1606, 0.1304, 0.8164], ["S", "4e", 0.3392, 0.6126, 0.1355]], "relaxed_in": "r²SCAN", "starting_structure": "a guess, made by putting other elements into another crystal's structure, and relaxing or resizing it with learned potentials"}, "values": {"host_band_gap_eV": 1.81, "stable_charges": [1, 0, -1], "further_charges_may_be_stable": true, "transition_levels": [{"charges": "+1/0", "above_valence_band_eV": null, "below_conduction_band_eV": null}, {"charges": "0/-1", "above_valence_band_eV": null, "below_conduction_band_eV": null}]}, "ground_state": {"method": "r²SCAN", "program": "our DFT code", "energy_above_hull_meV_per_atom": 0, "magnetic_order": "none"}, "notes_on_the_results": {"notes": ["VASP then ran HSE06 on five of the defect's structures and on the perfect cell, with the atoms held. Those are the states that were stable in r²SCAN or might become so, and the hybrid hasn't tested any other charge. The valence-band top is the perfect cell's highest level, moved by r²SCAN's step from its k-point to the true top, and the gap of 1.8 eV is HSE06's by our DFT code. These values leave out spin–orbit coupling, which narrows the ground state's gap by 0.08 eV.", "A carrier is widely spread in the hybrid. In so small a cell its exchange with itself and the size correction then make its level too deep, so that isn't settled.", "A charge of −2 isn't counted, since its last carriers are probably the band's own, which only so small a cell holds near the defect.", "As the Fermi level rises through the gap, the defect's charge seems to go from +1 to 0, then −1, then −2. (+1/0) isn't settled, and came out 1.19 eV above the valence-band top and 0.62 eV below the conduction-band bottom. (0/−1) isn't settled, and came out 1.39 eV above the valence-band top and 0.42 eV below the conduction-band bottom. (−1/−2) isn't settled, and came out 1.74 eV above the valence-band top and 0.07 eV below the conduction-band bottom.", "Counting from the valence-band top, the study from r²SCAN's energies, in the same gap, has (+1/0) at 1.38 eV; (0/−1) at 1.61 eV.", "At a charge of +1, it has 1 Si at 1.72 Å, where S had 1 Si at 2.27 Å and 3 Ir at 2.44 to 2.48 Å (of which 3 Ir are now 2.69 to 2.85 Å away), and lies 0.5 Å off the site. At a charge of 0, with one unpaired electron, it has 1 Si at 1.70 Å, where S had 1 Si at 2.27 Å and 3 Ir at 2.44 to 2.48 Å (of which 3 Ir are now 2.71 to 2.84 Å away), and lies 0.6 Å off the site. At a charge of −1, with two unpaired electrons and 43% of the atoms' spin on two Ir, it has 1 Si at 1.69 Å and 1 Ir at 2.67 Å, where S had 1 Si at 2.27 Å and 3 Ir at 2.44 to 2.48 Å (of which 2 Ir are now 2.74 to 2.92 Å away), and lies 0.6 Å off the site. At a charge of −2, with one unpaired electron and 56% of the atoms' spin on two Ir, it has 1 Si at 1.68 Å and 1 Ir at 2.67 Å, where S had 1 Si at 2.27 Å and 3 Ir at 2.44 to 2.48 Å (of which 2 Ir are now 2.73 to 2.96 Å away), and lies 0.6 Å off the site.", "At a charge of −2 a carrier has a wide orbital, which in so small a cell gains up to 0.11 eV too much by exchange with itself, so it may be bound that much less.", "This method has missed carriers that trap themselves on low-spin Co in its oxides, so it may miss one on Ir here, and a level near a band edge may in truth be deeper. That near the conduction-band bottom, and at so high a charge, (−1/−2) may not lie in the gap at all, given the error of the correction for the cell's size. At a charge of −1 the extra electrons spread widely from each of the search's usual starting structures that settled in PBEsol, whose conduction band lies too low. So four distorted starting structures were relaxed again at a k-point where that band lies 0.29 eV higher. None gave a settled structure with those electrons localised in the gap. A DX centre isn't ruled out.", "In r²SCAN another spin lay about as low at a charge of −1. The hybrid wasn't run with that spin, so such a charge may be more stable than it seems here."], "on_the_method": {"known_error": "Twenty donors' levels were 0.13 eV from measured ones on average, but the eight deeper than 0.1 eV were 0.3 off and the worst 1.2."}}, "run_times": {"this_property": ["Our DFT code, r²SCAN single point (12 atoms, 48 k-points): 5 s on 4 vCPUs (AMD EPYC).", "Our DFT code, HSE06 single point with band energies (12 atoms, 80 k-points, bands at 7 k-points): 2.7 min on 16 vCPUs (Intel Xeon).", "Our DFT code, r²SCAN single point with band energies (12 atoms, 96 k-points, bands at 4 k-points): 16 s on 4 vCPUs (Intel Xeon).", "Our DFT code, r²SCAN DFPT Γ-point phonons, permittivity and Born charges with their ground state (12 atoms, 128 k-points, further k-points of its own for the field's response): 1.7 min on 16 vCPUs (AMD EPYC).", "pydefect, finite-size charge corrections, 25 runs: 2 to 3 s each on 4 vCPUs, summing to 56 s.", "Its runs, timed or not, include those on the perfect crystal, and the semilocal search for the defect's structures."]}}